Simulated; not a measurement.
{"formula": "Ba2MgAsP", "space_group": "Cmc2_1", "property": "Bader charges", "method": {"name": "r²SCAN+rVV10, with Bader's analysis of the density", "program": "our DFT code", "known_error": "In our tests on over 100 crystals, our DFT code's and VASP's mean charges of an element differed by 0.01 e in the median, and by about 0.3 e at most, in perchlorates, where our DFT code's match a calculation with all the electrons."}, "notes": ["Sites are numbered by element in the order of the structure's list, and are given only where an element's atoms differ by 0.05 e or more.", "A Bader charge is not an oxidation state: in a salt it's usually smaller, and in an alloy it also counts how the atoms share the space.", "Our own script averages the atoms' charges, and gives any maximum of the density on a bond between two like atoms of a non-metal or metalloid to those atoms.", "The remaining notes are on the crystal's structure and ground state.", "The gap in r²SCAN+rVV10 is typically 20 to 30% too narrow, by our tests."], "structure": {"cell": {"a": 4.539, "b": 17.186, "c": 7.99}, "sites": [["Ba", "4a", 0, 0.0417, 0], ["Ba", "4a", 0, 0.2008, 0.3191], ["Mg", "4a", 0, 0.4087, 0.1383], ["As", "4a", 0, 0.1686, 0.7116], ["P", "4a", 0, 0.4466, 0.8044]], "relaxed_in": "r²SCAN+rVV10", "starting_structure": "a calculated one, made by putting other elements into a structure from the Materials Project or the Crystallography Open Database and relaxing it with the learned potential PET-OMat"}, "values": {"mean_charges_e": {"Ba": 1.29, "Mg": 1.55, "As": -2.07, "P": -2.05}, "charges_of_unlike_sites_e": {"Ba1": 1.25, "Ba2": 1.32}, "mean_basin_volumes_Å3": {"Ba": 29.5, "Mg": 7.6, "As": 48.8, "P": 40.5}}, "ground_state": {"method": "r²SCAN+rVV10", "program": "our DFT code", "energy_above_hull_meV_per_atom": 9, "magnetic_order": "none"}, "run_times": {"this_property": ["Our DFT code, r²SCAN+rVV10 single point with Bader charges (10 atoms, 144 k-points): 33 s on 4 vCPUs (AMD EPYC)."]}}